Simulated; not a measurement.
{"step": "SiH3CH3* → SiH2CH3* + H*", "covered_by": "Cl*, 6 in the cell, or 5.7 a nm²", "face": "δ-Ni₂Si(100)", "about": "Part of a network of reactions for the thermal atomic layer deposition of Ni2Si on itself. The slab was cut from the crystal at rev-vdW-DF2's lattice (a = 5.016, b = 3.715, c = 7.040 Å), and is 6.9 Å thick, with its lowest 44% of atoms held and Ni outermost. In rev-vdW-DF2 it had the lowest surface energy, by only 1 to 3%, of 57 endings of 9 low-index faces that aren't polar, each in its smallest cell, at chemical potentials midway between those of the film's equilibria with its two neighbouring solids. In rev-vdW-DF2's tests of this slab with Cl, CO and an adatom, a finer k-mesh than the energies' moved an energy of adsorption by up to 0.007 eV (0.5%), a wider cell (where the site was the same) by 0.009 eV (0.7%), and more held layers by 0.07 eV (5.0%), where the percentages are of those energies' mean size. The film is taken to be this form of the crystal, though it may grow in another, or be amorphous.", "method": "Plane-wave PAW DFT in our DFT code. rev-vdW-DF2 made the structures and vibrations, from starts that learned potentials proposed, and r²SCAN+rVV10, optB88-vdW and RPBE are single points on those structures. optB88-vdW is close kin to rev-vdW-DF2, so their agreement shows little. RPBE has no dispersion, so it binds large fragments too weakly, to the slab and to each other. A star marks what is adsorbed. Energies are electronic, with no zero-point energy unless they say so. PET-MAD ran with D3 dispersion. The slab is Ni48Si24, with its lowest 32 atoms held, in a cell of 1.05 nm² by 25 Å, with a dipole correction. Its k-mesh is 2×2 shifted for structures and 3×3 for energies, which are extrapolated from a Gaussian smearing of 0.2 eV. Each energy had a search for lower electronic states. rev-vdW-DF2's also tested for a magnet, and the other methods have spin only where it found one. In a bond or a structure the slab's atoms are marked (s) and the layer's (l), and z is from the slab's highest atom under the layer alone. Atoms count as bonded within 1.22 times the sum of their covalent radii plus 0.1 Å, and hollows of different stacking aren't told apart. Wavenumbers are with the slab held still, so by the reduced mass the stretch of a bond to one of its atoms is too low, by up to about half where that atom is much the lighter. The layer is held still too, so the stretch of a heavy atom's bond to one of its light atoms can be several times too low. The layer's copies are spectators, and whatever the equation names is added to them. Every structure has that same count, which stay whole on the slab but are arranged anew, and its energy is taken against the layer alone, as its own search arranged it, which needn't be the lowest way. What is added can squeeze the spectators into the rest of a small cell, which can cost more than on a wide face at this coverage. Only a metal atom that is added, bare or in a complex, may bond to spectators, and not if one of its ligands is their like. Any other bond to one counts as another species, and so as another step. Whether such a layer would form, or last at a process's temperature, isn't tested here. Each reactant and product is at its lowest found, in a cell of its own with the whole layer. But SiH3CH3* was sought by landing the free molecule, so a lower form may lie behind a barrier. A path may pass through such a form, and the values still count from the given one.", "the_layer_alone_in_rev-vdW-DF2": {"copies_by_their_bonds": {"Cl to 2 Ni": 4, "Cl to 1 Ni and 1 Si": 2}}, "search": "The learned potential PET-MAD began 18 scans and 40 guesses with the bonds half made, tried tops in 64 further arrangements of the spectators, and refined the lowest. DFT tried 3 of its lowest paths, and a lower one may exist. Moves between sites, of the spectators too, are taken to be faster than the step.", "known_errors": ["Against 15 barriers of small molecules on Ru, Rh, Ir and NiAl, derived from measurements (three are those of functionals that match molecular beams, one of them RPBE), the mean absolute error was 0.41 eV (46% of the mean size) in rev-vdW-DF2, 0.50 (55%) in r²SCAN+rVV10, 0.35 (39%) in optB88-vdW and 0.16 (18%) in RPBE. On average rev-vdW-DF2 put the 7 from the gas 0.56 eV (77%) too low, the 5 splittings on the surface 0.29 eV (31%) too low and the 3 recombinations 0.28 eV (22%) too high. In rev-vdW-DF2, 29 differences between them of over 0.2 eV (0.87 on average) were 58% off, and 86% had the right sign. So rev-vdW-DF2 missed our pass mark (0.2 eV and 25%, with differences under 50% off and 85% right in sign). RPBE met it. Trends between faces are barely tested. No measured case had a halogen, a precursor or a large ligand, or was on Mo or a silicide.", "That check is of clean faces. Among spectators only two values were checked, water's binding among O on Ru and CO's barrier to burning among O on Rh (with 0.44 of a layer, against the measured 0.5), and the mean absolute error was 0.18 eV (20% of the mean size) in rev-vdW-DF2, 0.33 (37%) in r²SCAN+rVV10, 0.18 (21%) in optB88-vdW and 0.27 (30%) in RPBE. These are too few for a pass.", "A lower arrangement may exist. A fragment that is no step's reactant has seldom had such a start.", "Of 161 random states and tops on covered faces, a search twice as long from another seed found one lower by over 0.1 eV for 29 (18%), by 1.12 eV at most, and only a higher one for 25. It found one for 1 of the 2 that had none.", "In 14 random cases with no spin in the narrower cells, VASP's r²SCAN+rVV10 gave the saddles' heights over their two ends within 0.008 eV of this program's on average (1.0% of their mean size), and 0.04 eV at worst."], "outcome": "The top is a saddle that was converged on DFT's forces, with a negative curvature along its mode. DFT relaxations from its two sides gave the structures before and after it. Those could stop at 0.05 eV/Å, so either may be a shelf and no true minimum. The saddle's mode hardly changes the reacting Si–H distance, so it's mainly another motion, such as a turn, a slide or an approach to the slab.", "top_above_the_reactants_eV": {"covered": {"rev-vdW-DF2": 0.37, "r²SCAN+rVV10": 0.34, "optB88-vdW": 0.44, "RPBE": 0.51, "range": "0.17 eV, 41% of their mean size (0.10 eV without RPBE)"}, "clean": {"rev-vdW-DF2": 0.19, "r²SCAN+rVV10": 0.22, "optB88-vdW": 0.21, "RPBE": 0.17}}, "top_above_the_free_molecule_eV": {"covered": {"rev-vdW-DF2": -1.11, "r²SCAN+rVV10": -1.45, "optB88-vdW": -0.97, "RPBE": -0.02, "range": "1.43 eV, 161% of their mean size (0.48 eV without RPBE)", "signs": "too near zero to tell"}, "clean": {"rev-vdW-DF2": -1.61, "r²SCAN+rVV10": -1.88, "optB88-vdW": -1.45, "RPBE": -0.87}}, "top_above_the_products_eV": {"covered": {"rev-vdW-DF2": 0.52, "r²SCAN+rVV10": 0.55, "optB88-vdW": 0.56, "RPBE": 0.57, "range": "0.05 eV, 9% of their mean size (0.04 eV without RPBE)"}, "clean": {"rev-vdW-DF2": 0.65, "r²SCAN+rVV10": 0.77, "optB88-vdW": 0.53, "RPBE": 0.57}}, "reaction_energy_eV": {"covered": {"rev-vdW-DF2": -0.15, "r²SCAN+rVV10": -0.21, "optB88-vdW": -0.12, "RPBE": -0.06, "range": "0.15 eV, 111% of their mean size (0.09 eV without RPBE)", "signs": "agree"}, "clean": {"rev-vdW-DF2": -0.46, "r²SCAN+rVV10": -0.55, "optB88-vdW": -0.32, "RPBE": -0.39}}, "rise_of_the_top_from_the_clean_face_eV": {"rev-vdW-DF2": 0.5, "r²SCAN+rVV10": 0.43, "optB88-vdW": 0.48, "RPBE": 0.85, "range": "0.42 eV, 74% of their mean size (0.07 eV without RPBE)", "signs": "agree"}, "entrance": "PET-MAD pressed the molecule through the layer onto the slab and lifted it off in several ways, and DFT relaxed only the highest point of the lowest one or two, with the height of its centre held and springs that keep its bonds from stretching far, which can raise it. A point whose layer then moved by over 0.8 Å is passed over, so the easiest way in may be lower. It lay 3.1 Å from the slab, and at -0.25 eV against the free molecule in rev-vdW-DF2. So no clear barrier over the gas was seen, but the potential may hide one further in.", "rates": {"about": "By transition-state theory, at kT/h over the highest in free energy of the top and the two sides, with no tunnelling, diffusion or count of equivalent paths. Where two fragments meet, a constant is per site, and is to be multiplied by both coverages. The adsorbate's atoms vibrate harmonically on a rigid slab, with imaginary modes and those under 50 cm⁻¹ raised to that, which understates the entropy of what is loosely bound. They leave out the layer's own vibrations and the entropy of its arrangements.", "°C": [200, 300, 400], "forward": {"rev-vdW-DF2_zero_point_change_to_the_top_eV": -0.07, "rev-vdW-DF2_prefactor_over_the_top_at_300_°C_per_s": "9.6e+12", "log10_rate_constant_per_s": {"rev-vdW-DF2": [9.7, 10.3, 10.8], "r²SCAN+rVV10": [10.0, 10.6, 11.0], "optB88-vdW": [9.0, 9.7, 10.3], "RPBE": [8.2, 9.1, 9.7], "range": [1.8, 1.5, 1.3], "range_without_RPBE": [1.0, 0.9, 0.7]}}, "backward": {"rev-vdW-DF2_zero_point_change_to_the_top_eV": -0.03, "rev-vdW-DF2_prefactor_over_the_top_at_300_°C_per_s": "7.5e+12", "log10_rate_constant_per_s": {"rev-vdW-DF2": [7.6, 8.6, 9.3], "r²SCAN+rVV10": [7.4, 8.4, 9.1], "optB88-vdW": [7.3, 8.3, 9.0], "RPBE": [7.2, 8.2, 8.9], "range": [0.4, 0.4, 0.4], "range_without_RPBE": [0.3, 0.3, 0.3]}}, "from_the_gas": {"about": "Of an ideal gas that is trapped at every collision, and then either leaves or takes this step, on 15 sites a nm². It assumes a free way to where the path begins, which may be a ready hole in the layer, so the real chance may be orders of magnitude lower.", "collisions_per_site_and_s_at_10_Pa": [12000.0, 11000.0, 10000.0], "log10_chance_per_collision_if_the_way_in_is_free": {"rev-vdW-DF2": [0.0, 0.0, 0.0], "r²SCAN+rVV10": [0.0, 0.0, 0.0], "optB88-vdW": [0.0, 0.0, 0.0], "RPBE": [-3.2, -3.2, -3.1], "range": [3.2, 3.2, 3.1], "range_without_RPBE": [0.0, 0.0, 0.0]}}}, "in_rev-vdW-DF2": {"apart": {"SiH3CH3*": "Si to 2 Ni; H to 1 Ni (×2)", "SiH2CH3*": "Si to 2 Ni; H to 1 Ni", "H*": "H to 2 Ni"}, "along_the_path": {"before": {"eV_against_the_top_on_the_structures_mesh": -0.4, "parting_Si5–H7_Å": 1.73, "bonded": "Si to 2 Ni; H to 1 Ni (×2)"}, "top": {"eV_against_the_top_on_the_structures_mesh": 0.0, "parting_Si5–H7_Å": 2.89, "bonded": "Si to 2 Ni; H to 2 Ni; H to 1 Ni"}, "after": {"eV_against_the_top_on_the_structures_mesh": -0.03, "parting_Si5–H7_Å": 3.07, "bonded": "Si to 2 Ni; H to 3 Ni and 1 Si; H to 1 Ni"}}, "at_the_top": {"bonds_to_the_slab_Å": {"Si5–Ni(s)": [2.29, 2.34], "H7–Ni(s)": [1.58, 1.73], "H8–Ni(s)": [1.6]}, "own_bonds_Å": {"C1–H2": 1.1, "C1–H3": 1.09, "C1–H4": 1.1, "C1–Si5": 1.87, "Si5–H6": 1.49, "Si5–H8": 1.68}, "bader_charge_e": 0.12, "bader_charges_e": {"C1": -0.74, "H2": 0.03, "H3": 0.06, "H4": 0.04, "Si5": 2.02, "H6": -0.63, "H7": -0.15, "H8": -0.49}, "work_function_eV": {"the_layer_alone": 5.86, "with_it": 5.29}, "wavenumbers_cm-1": "93i 58 112 131 169 182 280 417 629 673 692 715 741 889 1185 1229 1389 1400 1451 1564 2155 2940 3015 3059", "to_the_nearest_spectators_Å": ["H3–Cl(l) 2.48", "H6–Cl(l) 2.66", "H8–Cl(l) 3.38"], "structure_Å": "C1 0.00 0.00 2.83; H2 -0.56 -0.20 3.76; H3 0.60 -0.88 2.58; H4 0.67 0.85 3.01; Si5 -1.23 0.46 1.51; H6 -2.08 1.57 2.03; H7 1.03 0.54 -0.28; H8 -2.31 -0.84 1.49; Ni(s) -0.46 0.89 -0.67; Ni(s) -2.17 -0.87 -0.10; Ni(s) 1.61 0.37 -1.91; Cl(l) 2.06 -2.53 1.44; Cl(l) -4.06 3.25 1.45; Cl(l) -4.54 -3.36 1.19"}}, "doubts": ["Some of these results are doubtful; see the notes after them."], "notes_on_the_results": {"doubts": ["On PET-MAD 7 of 40 starts of SiH3CH3* on the clean face broke up, so it may split as it lands. Its state is only the lowest that stayed whole."]}, "run_times": ["a search for a fragment's layers with the learned potential PET-MAD (86 atoms): 2,637 s on 16 vCPUs (AMD EPYC).", "anneals by molecular dynamics, and relaxations with a learned potential, and not DFT (78 atoms): 63 s on one shared H100.", "relaxations with a learned potential, and not DFT (78 atoms): 1 s on one shared H100.", "rev-vdW-DF2 relaxation of a slab in our DFT code, 4 runs (78 atoms): 54 to 76 s each on 16 vCPUs (AMD EPYC).", "rev-vdW-DF2 single point on a slab in our DFT code, with a search for lower electronic states, 4 runs (78 to 86 atoms): 24 to 343 s each on 16 vCPUs (AMD EPYC).", "a search for a fragment's poses with the learned potential PET-MAD (80 atoms): 400 s on 16 vCPUs (AMD EPYC).", "a search for a step's saddles with the learned potential PET-MAD, 2 runs (80 to 86 atoms): 605 to 1,161 s each on 16 vCPUs (AMD EPYC).", "a search for a fragment's poses among spectators with the learned potential PET-MAD (86 atoms): 749 s on 16 vCPUs (Intel Xeon).", "rev-vdW-DF2 search for a saddle and its ends in our DFT code, with the learned potential PET-MAD choosing the steps (86 atoms): 662 s on 16 vCPUs (AMD EPYC).", "r²SCAN+rVV10 single point on a slab in our DFT code, with a search for lower electronic states, 2 runs (78 to 86 atoms): 133 to 175 s each on 16 vCPUs (AMD EPYC).", "optB88-vdW single point on a slab in our DFT code, with a search for lower electronic states, 2 runs (78 to 86 atoms): 68 to 124 s each on 16 vCPUs (AMD EPYC, Intel Xeon).", "RPBE single point on a slab in our DFT code, with a search for lower electronic states, 2 runs (78 to 86 atoms): 35 to 161 s each on 16 vCPUs (AMD EPYC, Intel Xeon).", "rev-vdW-DF2 force constants of an adsorbate by finite differences in our DFT code, 2 runs (86 atoms): 337 to 382 s each on 16 vCPUs (AMD EPYC)."]}